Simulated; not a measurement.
{"formula": "Cr3Te4", "space_group": "C2/m", "property": "pair of antisites", "of": {"defect": "Cr and Te on each other's sites", "ends_as": "another defect, in which an exchanged atom lies far from the site that it was given", "charge": 0}, "method": {"name": "r²SCAN+rVV10 supercell, relaxed in a fixed cell", "program": "dft", "known_error": "It wasn't checked against measurement; in our tests larger cells changed it by up to 0.52 eV, and may change it by more where the two atoms aren't neighbours or leave their sites."}, "notes": ["Two nearby atoms of unlike elements, from among Cr and Te, were exchanged in a ferromagnetic supercell of 56 atoms that repeats every 10.6 Å, and all atoms were relaxed in the fixed cell.", "An element's sites are numbered in the order in which the structure lists them.", "The values leave out spin–orbit coupling.", "The remaining notes are on the crystal's structure and ground state.", "r²SCAN+rVV10 can give a metal moments that are too large, or that the real one lacks, and can choose the wrong order.", "r²SCAN's large moments on Cr made several metals' volumes over 5% too large in our tests."], "structure": {"cell": {"a": 14.118, "b": 3.978, "c": 6.936, "beta": 118.01}, "sites": [["Cr", "2a", 0, 0, 0], ["Cr", "4i", 0.2592, 0, 0.2778], ["Te", "4i", 0.1209, 0, 0.4532], ["Te", "4i", 0.367, 0, 0.0267]], "relaxed_in": "r²SCAN+rVV10", "starting_structure": "a calculated one from the Materials Project"}, "values": {"energy_to_exchange_two_nearby_atoms_eV": 5.1}, "ground_state": {"method": "r²SCAN+rVV10", "program": "dft", "energy_above_hull_meV_per_atom": 0, "magnetic_order": "ferromagnetic"}, "notes_on_the_results": {"notes": ["The cheapest pair that stays exchanged is Cr2–Te1 (4.83 Å), whose exchange takes 5.10 eV.", "The exchanged Cr ends 2.7 Å from the site that it was given, so the energy is that of what the swap turns into, and not of a plain pair of antisites. The distances that shorten by 0.4 Å or more, to under 3.6 Å, are 3 Cr–Te from 3.99 to 2.78 Å, 1 Cr–Te from 3.76 to 2.74 Å, 1 Cr–Te from 5.47 to 2.78 Å and 1 Cr–Cr from 5.07 to 3.07 Å. One Cr atom moves by 2.7 Å.", "The exchanged atoms' moments: Cr +3.8 μB, against +3.3 on its own site. Each is counted in a sphere whose size follows the atom's shortest bond, so part of a change can come from that. It changes the crystal's net moment by +5.98 μB.", "A learned potential (PET-OMat) gave DFT its first guesses, and found no other low minimum by pushing the atoms around this pair, leaving aside any in which it goes back. Also relaxed: Cr2–Te1 (5.38 Å), 0.03 eV higher; Cr2–Te1 (5.07 Å), 0.03 eV higher; Cr2–Te1 (5.10 Å) from its first guess, 0.07 eV higher; Cr2–Te2 (4.68 Å), 0.25 eV higher; Cr2–Te2 (4.86 Å), 0.37 eV higher; Cr1–Te1 (4.83 Å), 0.51 eV higher; Cr1–Te1 (5.28 Å), 0.56 eV higher; Cr2–Te1 (5.10 Å) from a pushed guess, 0.60 eV higher; Cr1–Te1 (4.86 Å), 0.60 eV higher; Cr1–Te2 (5.10 Å), 0.61 eV higher. Part of that comparison is only on the relaxation's coarser k-points. Cr2–Te1 (2.71 Å), Cr2–Te2 (2.84 Å), Cr1–Te1 (2.78 Å), Cr1–Te2 (2.80 Å), Cr2–Te1 (2.74 Å), Cr2–Te2 (2.80 Å) and Cr2–Te2 (5.22 Å) don't count, since on relaxing one of the two atoms goes back to its own site. But the exchange of Cr2–Te1 (2.71 Å) then leaves another defect, with an atom of Cr 3.0 Å from the nearest Cr site. That takes only about 1.0 eV, on the relaxation's k-points and with no further check, so the crystal may disorder more easily than its swap suggests. A further pair was relaxed only with that potential, which can't rule out Cr2–Te2 (5.35 Å)."]}, "run_times": {"this_property": ["The learned potential PET-OMat, relaxations of a supercell with an antisite pair, 2 runs (56 atoms): 33 s (6 defect positions) and 80 s (12 defect positions) on 16 vCPUs (AMD EPYC).", "r²SCAN+rVV10 relaxation in a fixed cell, 23 runs (56 atoms, 18 k-points, spin-polarised): from 2.6 min (6 steps) to 11 min (14 steps) on 16 vCPUs (AMD EPYC), summing to 2.1 h.", "r²SCAN+rVV10 single point, 23 runs (spin-polarised): from 64 s (7 atoms, 1,080 k-points) to 12 min (56 atoms, 135 k-points) on 16 vCPUs (AMD EPYC), summing to 68 min.", "r²SCAN+rVV10 single point (7 atoms, 144 k-points, spin-polarised): 29 s on 4 vCPUs (AMD EPYC).", "Together these used 53 vCPU-hours.", "Its runs, timed or not, include those on the perfect crystal."]}}